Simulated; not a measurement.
{"formula": "Cs4Ag2SbP", "space_group": "Amm2", "property": "Mössbauer parameters", "of": {"nucleus": "121Sb"}, "method": {"name": "r²SCAN+rVV10", "program": "dft", "known_error": "In our tests its isomer shifts missed 16 measured ones by 0.5 mm/s on average, and its quadrupole couplings missed 83 measured ones of various elements, three of them Sb's, by 10% in the median."}, "notes": ["The parameters are for atoms at rest. Velocities are for the γ ray of 37.13 keV. The coupling is eQVzz, for the ground level's tabulated quadrupole moment Q of −543 mb (Stone, IAEA, INDC(NDS)-0833, 2021).", "The isomer shift is against InSb, from the density at the nucleus by a straight line that is fitted to the measured shifts of 16 sites. In our tests that line put InSb itself at +0.47 mm/s, and not at zero. How well it ranks similar crystals hasn't been tested.", "Spin–orbit coupling is left out, which can move the gradients at and beside Sb. In our tests it moved some heavy elements' by next to nothing, and Bi's in Bi₂Se₃ by over half.", "The remaining notes are on the crystal's structure and ground state.", "The gap in r²SCAN+rVV10 is typically 20 to 30% too narrow, by our tests."], "structure": {"cell": {"a": 6.588, "b": 11.25, "c": 8.079}, "sites": [["Cs", "4d", 0, 0.1643, 0], ["Cs", "4e", 0.5, 0.1743, 0.3], ["Ag", "4c", 0.2766, 0, 0.6745], ["Sb", "2a", 0, 0, 0.4297], ["P", "2b", 0.5, 0, 0.914]], "relaxed_in": "r²SCAN+rVV10", "starting_structure": "a calculated one from the Open Quantum Materials Database"}, "values": {"sites": {"Sb": {"isomer_shift_mm_per_s": 1.12, "quadrupole_coupling_mm_per_s": 4.76, "Vzz_1e21_V_per_m2": -10.9, "asymmetry": 0.12, "Vzz_axis": "along b"}}}, "ground_state": {"method": "r²SCAN+rVV10", "program": "dft", "energy_above_hull_meV_per_atom": 11, "magnetic_order": "none"}, "notes_on_the_results": {"notes": ["By Löwdin's projections, Sb's valence shell holds 1.60 s and 3.98 p electrons, of which the p orbital along the axis of Vzz holds 1.38 electrons, and the two across it 1.30 each on average. These counts move charge from anions to cations, so they compare only between sites with like neighbours, and to about 0.03 electron. In our tests an imbalance of under 0.2 electron followed the gradient poorly. In a few test crystals an s electron was worth about −19 mm/s of shift, and a p electron +1."]}, "run_times": {"this_property": ["r²SCAN+rVV10 single point with electric field gradients (8 atoms, 144 k-points): 20 s on 4 vCPUs (AMD EPYC).", "r²SCAN+rVV10 single point (8 atoms, 144 k-points): 26 s on 4 vCPUs (AMD EPYC).", "Together these used 3.1 vCPU-minutes."]}}